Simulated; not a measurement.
{"material": "amorphous Ta₀.₈Mg₀.₂O₂.₂ on Si", "family": "amorphous insulators on silicon, germanium and other cubic channels", "design": {"channel": "Si", "host": "Ta", "guest": "Mg", "share": 0.2, "nitrogen": 0}, "what": "one cell of amorphous Ta₀.₈Mg₀.₂O₂.₂", "formula": "Mg6Ta24O66", "method": "Quenched from the melt with the learned potential PET-MAD, which also gave the vibrations, and relaxed with its cell in r²SCAN (our DFT code). The gap with vibrations is from one snapshot, so its difference from the gap at rest is noisy. A gap is at Γ. It passes over one filled level for every 20 anions, and up to as many empty ones that are spread over fewer than ten atoms. The optical permittivity is from r²SCAN in VASP.", "check_against_measurements": {"summary": "This method failed its check, against internal photoemission from one group on 12 channels and photoemission from seven groups on silicon. Between channels, a change in the insulator's conduction edge over the channel's valence edge was 0.68 eV off (root mean square), where 0.5 was allowed and predicting no change gives 0.70. A change of insulator was 0.69 eV off for electrons, against 0.64, and 0.87 for holes, against 0.92. Without silica, both were about twice as far off as predicting no change. Against internal photoemission, the conduction edges of insulators other than silica lay 0.5 eV too low on silicon, on average, and 0.5 eV too high on germanium. Barriers for holes were 0.7 eV too high on average, and Al₂O₃'s and HfO₂'s on silicon 0.9 to 2.3 eV too high. Nine of the alloy channels weren't compared, SiGe among them. The channel's gap, which the barrier for electrons subtracts, is unchecked, as are the density, the permittivity and the bonds.", "properties": {}}, "caveats": ["By our own rule, a cell is partly crystallised if its cations' strongest Bragg peak is over half a perfect crystal's. Glassy ones have 0.15 to 0.4 of it, and some lie between.", "The hybrid's gaps of these glasses can miss those of real films by about 2 eV either way. Silica's is 9.9 eV against a measured 8.9 (Afanas'ev and Stesmans, 2000)."], "quench_ps": 13.8, "partly_crystallised": false, "density_g_cm3": 6.499, "optical_permittivity_zz": 3.771, "gap_ev": {"r2scan": 3.982, "hse06": 5.061, "dielectric_dependent_pbe0": 5.972, "dielectric_dependent_pbe0_with_vibrations": 5.866}, "cations": {"Mg": {"anions_around": 5.0, "median_bond_angstrom": 2.034}, "Ta": {"anions_around": 5.375, "median_bond_angstrom": 1.946}}, "largest_force_left_ev_angstrom": 0.026, "structure_from_learned_potential": {"lattice_angstrom": [[11.235, 0.0, 0.0], [0.0, 11.235, 0.0], [0.0, 0.0, 11.235]], "sites_fractional": [["Ta", 0.0611, 0.7001, 0.5002], ["O", 0.6321, 0.3248, 0.8903], ["Ta", 0.3281, 0.1351, 0.0575], ["O", 0.0635, 0.0112, 0.6306], ["O", 0.2787, 0.9676, 0.867], ["O", 0.797, 0.9068, 0.6981], ["Ta", 0.7237, 0.2935, 0.0507], ["Mg", 0.4187, 0.8646, 0.563], ["Ta", 0.8707, 0.5667, 0.3677], ["Ta", 0.5306, 0.6093, 0.6889], ["Ta", 0.6352, 0.007, 0.4255], ["Ta", 0.9804, 0.9924, 0.1321], ["Ta", 0.065, 0.0231, 0.449], ["O", 0.5547, 0.3719, 0.369], ["O", 0.734, 0.6974, 0.9124], ["O", 0.2157, 0.7481, 0.9317], ["O", 0.5519, 0.6106, 0.1155], ["O", 0.7526, 0.693, 0.4247], ["Mg", 0.8391, 0.8112, 0.9996], ["O", 0.7412, 0.3565, 0.6686], ["O", 0.6355, 0.1393, 0.7641], ["O", 0.3863, 0.8139, 0.4005], ["O", 0.1948, 0.6453, 0.3906], ["O", 0.8602, 0.9758, 0.9271], ["O", 0.2351, 0.9985, 0.0928], ["O", 0.3848, 0.3726, 0.8111], ["Ta", 0.194, 0.0447, 0.742], ["O", 0.3194, 0.9936, 0.6243], ["O", 0.9573, 0.7128, 0.3476], ["Ta", 0.7599, 0.803, 0.566], ["O", 0.7922, 0.9313, 0.441], ["O", 0.974, 0.5421, 0.4941], ["O", 0.6737, 0.6836, 0.6553], ["O", 0.0786, 0.3273, 0.7963], ["O", 0.8558, 0.2649, 0.9234], ["Ta", 0.5873, 0.7002, 0.9776], ["O", 0.5206, 0.4777, 0.5874], ["O", 0.5836, 0.3566, 0.1304], ["O", 0.8056, 0.374, 0.4199], ["O", 0.6159, 0.9057, 0.2886], ["Ta", 0.5689, 0.4849, 0.239], ["O", 0.1237, 0.6788, 0.656], ["O", 0.9797, 0.6285, 0.9288], ["O", 0.0151, 0.8575, 0.0549], ["Mg", 0.8072, 0.8113, 0.2863], ["O", 0.6452, 0.1256, 0.2783], ["O", 0.8799, 0.1335, 0.7073], ["Mg", 0.6419, 0.3557, 0.5279], ["O", 0.92, 0.7607, 0.5787], ["O", 0.3084, 0.7662, 0.1556], ["Ta", 0.8017, 0.2237, 0.3585], ["O", 0.5216, 0.5956, 0.8559], ["O", 0.6565, 0.8536, 0.0533], ["O", 0.0663, 0.0923, 0.8451], ["O", 0.9511, 0.5033, 0.2318], ["O", 0.1106, 0.8605, 0.4658], ["O", 0.7153, 0.5293, 0.279], ["Ta", 0.1002, 0.6882, 0.8281], ["O", 0.4319, 0.1537, 0.9195], ["O", 0.6961, 0.1657, 0.4844], ["O", 0.8218, 0.9615, 0.1802], ["O", 0.0052, 0.1465, 0.0713], ["Ta", 0.5036, 0.249, 0.8095], ["O", 0.6748, 0.1309, 0.0415], ["Ta", 0.6262, 0.9951, 0.1355], ["Ta", 0.7699, 0.2367, 0.7711], ["O", 0.0227, 0.4099, 0.0284], ["O", 0.0543, 0.9867, 0.2816], ["Mg", 0.4832, 0.2185, 0.3165], ["O", 0.5937, 0.8943, 0.5469], ["O", 0.2484, 0.1977, 0.6947], ["Ta", 0.9109, 0.5507, 0.0728], ["O", 0.9371, 0.1433, 0.4112], ["Ta", 0.9253, 0.9798, 0.7796], ["Ta", 0.2286, 0.3963, 0.7471], ["O", 0.2553, 0.4401, 0.5954], ["O", 0.4687, 0.0727, 0.442], ["Ta", 0.3263, 0.7005, 0.309], ["O", 0.8141, 0.2659, 0.1915], ["O", 0.3735, 0.2166, 0.1856], ["O", 0.4174, 0.7123, 0.6437], ["O", 0.033, 0.844, 0.7981], ["O", 0.1925, 0.5392, 0.8228], ["O", 0.4233, 0.5595, 0.3222], ["Ta", 0.0445, 0.2666, 0.9533], ["O", 0.2115, 0.2375, 0.9893], ["O", 0.4558, 0.8102, 0.9473], ["O", 0.8441, 0.6915, 0.1347], ["Ta", 0.3103, 0.8619, 0.0067], ["Ta", 0.3537, 0.1563, 0.5405], ["Mg", 0.3868, 0.4439, 0.4742], ["O", 0.4732, 0.2308, 0.6383], ["O", 0.4638, 0.0024, 0.0968], ["O", 0.3523, 0.2792, 0.4326], ["O", 0.7792, 0.462, 0.0361], ["O", 0.1997, 0.1087, 0.4533]]}, "structure_after_r2scan": {"lattice_angstrom": [[11.527, 0.102, 0.093], [0.102, 10.999, 0.225], [0.093, 0.225, 11.18]], "sites_fractional": [["Ta", 0.0532, 0.6899, 0.4881], ["O", 0.6346, 0.3215, 0.8838], ["Ta", 0.333, 0.1592, 0.0687], ["O", 0.0478, 0.0239, 0.6135], ["O", 0.2593, 0.9804, 0.8784], ["O", 0.8123, 0.8799, 0.7203], ["Ta", 0.7327, 0.3047, 0.0472], ["Mg", 0.4302, 0.8624, 0.5508], ["Ta", 0.8635, 0.5648, 0.3577], ["Ta", 0.5272, 0.5946, 0.6974], ["Ta", 0.6479, 0.016, 0.4509], ["Ta", 0.9762, 0.9779, 0.115], ["Ta", 0.0662, 0.0258, 0.4412], ["O", 0.5562, 0.3609, 0.3639], ["O", 0.6809, 0.7327, 0.9118], ["O", 0.2227, 0.7377, 0.9129], ["O", 0.5214, 0.6185, 0.1223], ["O", 0.7525, 0.6896, 0.4386], ["Mg", 0.7777, 0.832, 0.0061], ["O", 0.7506, 0.3613, 0.6627], ["O", 0.6403, 0.1343, 0.7632], ["O", 0.3785, 0.8135, 0.3955], ["O", 0.1898, 0.638, 0.3877], ["O", 0.8918, 0.9522, 0.9385], ["O", 0.2715, 0.0104, 0.1184], ["O", 0.3863, 0.3554, 0.8106], ["Ta", 0.1829, 0.022, 0.7388], ["O", 0.311, 0.9732, 0.626], ["O", 0.9444, 0.7182, 0.338], ["Ta", 0.7623, 0.7848, 0.5838], ["O", 0.8009, 0.9307, 0.4691], ["O", 0.9766, 0.5307, 0.4731], ["O", 0.6719, 0.6622, 0.6713], ["O", 0.0784, 0.3314, 0.7851], ["O", 0.8595, 0.2677, 0.9155], ["Ta", 0.5394, 0.7171, 0.9807], ["O", 0.5237, 0.4586, 0.5988], ["O", 0.5937, 0.3664, 0.1235], ["O", 0.7984, 0.3905, 0.4155], ["O", 0.6329, 0.9119, 0.3152], ["Ta", 0.5666, 0.4881, 0.2382], ["O", 0.1331, 0.6686, 0.6354], ["O", 0.9914, 0.6212, 0.8919], ["O", 0.0924, 0.8746, 0.0574], ["Mg", 0.8068, 0.8341, 0.3171], ["O", 0.6976, 0.1183, 0.2949], ["O", 0.8692, 0.1214, 0.7118], ["Mg", 0.6513, 0.3592, 0.5225], ["O", 0.9185, 0.7333, 0.5867], ["O", 0.2887, 0.7523, 0.1592], ["Ta", 0.8113, 0.2331, 0.3582], ["O", 0.491, 0.6041, 0.8637], ["O", 0.6143, 0.8719, 0.0742], ["O", 0.0588, 0.0969, 0.8333], ["O", 0.9368, 0.5111, 0.216], ["O", 0.095, 0.8563, 0.4554], ["O", 0.7048, 0.5505, 0.2691], ["Ta", 0.1198, 0.6758, 0.8064], ["O", 0.4464, 0.1417, 0.9395], ["O", 0.7054, 0.1774, 0.4957], ["O", 0.8181, 0.9348, 0.1628], ["O", 0.0009, 0.1373, 0.0671], ["Ta", 0.5081, 0.2343, 0.8149], ["O", 0.6958, 0.1354, 0.0501], ["Ta", 0.6326, 0.0107, 0.1605], ["Ta", 0.7685, 0.2388, 0.7709], ["O", 0.0266, 0.4041, 0.0178], ["O", 0.0201, 0.988, 0.2739], ["Mg", 0.4601, 0.2161, 0.3033], ["O", 0.6056, 0.888, 0.5674], ["O", 0.2367, 0.1858, 0.6816], ["Ta", 0.9195, 0.5526, 0.047], ["O", 0.9484, 0.1626, 0.4086], ["Ta", 0.9334, 0.9709, 0.7762], ["Ta", 0.2346, 0.3785, 0.7411], ["O", 0.2641, 0.4341, 0.5922], ["O", 0.4799, 0.0633, 0.4532], ["Ta", 0.3233, 0.6929, 0.3132], ["O", 0.8191, 0.2853, 0.1895], ["O", 0.3476, 0.2714, 0.1794], ["O", 0.4284, 0.7016, 0.6298], ["O", 0.076, 0.8642, 0.773], ["O", 0.2087, 0.5277, 0.815], ["O", 0.4261, 0.5537, 0.3349], ["Ta", 0.0453, 0.2602, 0.9404], ["O", 0.2089, 0.2321, 0.9758], ["O", 0.4209, 0.8372, 0.9693], ["O", 0.8727, 0.7061, 0.0822], ["Ta", 0.2612, 0.8629, 0.0207], ["Ta", 0.3493, 0.1417, 0.5456], ["Mg", 0.3982, 0.4337, 0.478], ["O", 0.4604, 0.199, 0.6531], ["O", 0.4879, 0.0865, 0.1756], ["O", 0.3544, 0.2705, 0.4364], ["O", 0.7848, 0.4747, 0.0127], ["O", 0.209, 0.0912, 0.438]]}, "run_times": ["r²SCAN and HSE06 on the channel's crystal in our DFT code (8 atoms): 26 s on 16 vCPUs (Intel Xeon).", "melt, quench and vibrations of the glass with PET-MAD, 6 runs (96 atoms): 1,979 to 2,067 s each on 4 vCPUs (AMD EPYC).", "r²SCAN relaxation of the glass in our DFT code, 6 runs (96 atoms): 147 to 316 s each on 16 vCPUs (AMD EPYC).", "levels of the glass in our DFT code, once with HSE06 and twice with dielectric-dependent PBE0, 6 runs (96 atoms): 260 to 437 s each on 16 vCPUs (AMD EPYC, Intel Xeon).", "melt and quench of the insulator on the channel with PET-MAD, 10 runs (216 atoms): 671 to 1,313 s each on 16 vCPUs (AMD EPYC).", "r²SCAN relaxation of the stack in our DFT code, 10 runs (216 atoms): 101 to 351 s each on 16 vCPUs (AMD EPYC, Intel Xeon)."]}